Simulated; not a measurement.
{"formula": "LiGdPtSn", "space_group": "F-43m", "property": "magnetic ground state among collinear orders", "method": {"name": "r²SCAN", "program": "dft", "known_error": "On compounds whose moments are Gd's in our tests, it told rightly whether a magnet has a net moment or is an antiferromagnet in 74 of 88, and gave a net moment to 14 of the 68 antiferromagnets. Its competing phases and elements may have used any of our builds. Put on one zero, their energies agreed within 0.13 meV per atom in nine of ten, but about one magnetic run in fifty ended in another state."}, "notes": ["The moments are spins alone, and a site's is that within a sphere whose radius is about 0.4 of its atom's shortest bond.", "The values with spin–orbit coupling rest on a further run, with no atom moved and the spins started along c. All the others leave it out.", "In an intermetallic compound, boride, carbide or silicide of a transition metal, the gap in r²SCAN can be too wide as well as too narrow."], "caution": "Some of these results are doubtful; see the notes after them.", "values": {"magnetic_order": "antiferromagnetic", "kind_of_order_is_decided_in_this_method": true, "net_moment_μB_per_formula_unit": 0.0, "site_moments_μB": {"Gd": [7.08, -7.08]}, "with_spin_orbit": {"sizes_of_spin_moments_μB": {"Gd": 7.05}}, "without_it_on_the_same_k_points": {"sizes_of_spin_moments_μB": {"Gd": 7.08}}, "list_of_orders": [{"order": "the ground state's order (spins opposed in half of the Gd–Gd pairs at 4.77 Å and all at 6.74 Å)", "energy_meV_per_magnetic_atom": -13.8}, {"order": "spins opposed in 2/3 of the Gd–Gd pairs at 4.77 Å and 1/3 at 6.74 Å", "energy_meV_per_magnetic_atom": -12.5}, {"order": "spins opposed in 2/3 of the Gd–Gd pairs at 4.77 Å and none at 6.74 Å", "energy_meV_per_magnetic_atom": -10.2}, {"order": "parallel spins", "energy_meV_per_magnetic_atom": 0}]}, "structure": {"cell": {"a": 6.743}, "sites": [["Li", "4a", 0, 0, 0], ["Gd", "4c", 0.25, 0.25, 0.25], ["Pt", "4b", 0.5, 0.5, 0.5], ["Sn", "4d", 0.75, 0.75, 0.75]], "relaxed_in": "r²SCAN", "starting_structure": "a calculated one from the Open Quantum Materials Database"}, "ground_state": {"method": "r²SCAN", "program": "dft", "energy_above_hull_meV_per_atom": 0}, "notes_on_the_results": {"notes": ["By their coarse meshes of k-points, the list's energies can be several meV off.", "Spins are opposed in half of the Gd–Gd pairs at 4.77 Å and in all at 6.74 Å. The spins form alternating (111) layers, 3.9 Å apart.", "This is the lowest state found from four collinear starts. The list's distances and energies, per Gd, are from rougher runs with fewer k-points, on the structure relaxed from parallel spins. With the full k-points, and relaxed only where that promised a gain, this state lies 13.7 meV per Gd below parallel spins. Relaxing this order promised next to no gain, so its structure is the one to which the parallel start relaxed."]}}